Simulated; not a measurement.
{"series": "Ions by the loss of Cl from MCl4(thf), in the gas", "what_changes": "the central atom, M", "about": "These values are gathered from the members' own records, and the series may have further members that aren't given here. A pair of members is compared in the methods that have both. The methods disagree on it if two put it in opposite orders, each by more than any stated margin, and it's otherwise too close to tell if one is within that margin. Signs are counted likewise. A percentage is null where the mean size is within the margin. Agreement between methods doesn't show that they're right.", "quantities": [{"quantity": "the threshold at 0 K of dissociative attachment, with the electron on what is lost, in eV", "methods_and_checks": ["A threshold is the least energy that an electron has to bring for the parts at rest, with no barrier or resonance calculated, and a negative one means that the step gives out energy. Single points in PySCF, in a triple-zeta basis with diffuse functions (quadruple zeta for CCSD(T)), on ωB97X-D3(BJ) structures, with a shared spin–orbit shift and, unless the value is vertical, zero-point energy. A member may never have been made. Each ion has the lowest form that any start reached. Other isomers weren't searched for, and may lie lower. Thresholds of attachment aren't checked against measurements."], "members": [{"member": "e⁻ + TiCl4(thf) → TiCl3(thf) + Cl⁻", "ωB97M-V": -0.73, "PBE0-D3(BJ)": -0.47, "r²SCAN-D4": -0.07, "B2GP-PLYP-D3(BJ)": -0.25}, {"member": "e⁻ + ZrCl4(thf) → ZrCl3(thf) + Cl⁻", "ωB97M-V": 1.13, "PBE0-D3(BJ)": 1.18, "r²SCAN-D4": 1.23, "B2GP-PLYP-D3(BJ)": 1.31}, {"member": "e⁻ + HfCl4(thf) → HfCl3(thf) + Cl⁻", "ωB97M-V": 1.59, "PBE0-D3(BJ)": 1.59, "r²SCAN-D4": 1.59, "B2GP-PLYP-D3(BJ)": 1.73}, {"member": "e⁻ + SnCl4(thf) → SnCl3(thf) + Cl⁻", "ωB97M-V": -0.11, "PBE0-D3(BJ)": -0.15, "r²SCAN-D4": -0.21, "B2GP-PLYP-D3(BJ)": -0.12}], "agreement": {"margin": 0.05, "all methods": {"on_each_member's_sign": {"agree": 4, "disagree": 0}, "on_each_pair's_order": {"agree": 5, "disagree": 1}}, "PBE0-D3(BJ) against ωB97M-V": {"on_each_member's_sign": {"agree": 4, "disagree": 0}, "on_each_pair's_order": {"agree": 6, "disagree": 0}, "mean_difference": 0.0675, "mean_absolute_difference_as_percent_of_the_mean_size": 9.8, "mean_absolute_difference_in_changes_between_members_as_percent_of_their_mean_size": 11.6}, "r²SCAN-D4 against ωB97M-V": {"on_each_member's_sign": {"agree": 4, "disagree": 0}, "on_each_pair's_order": {"agree": 5, "disagree": 1}, "mean_difference": 0.165, "mean_absolute_difference_as_percent_of_the_mean_size": 24.2, "mean_absolute_difference_in_changes_between_members_as_percent_of_their_mean_size": 29.0}, "B2GP-PLYP-D3(BJ) against ωB97M-V": {"on_each_member's_sign": {"agree": 4, "disagree": 0}, "on_each_pair's_order": {"agree": 6, "disagree": 0}, "mean_difference": 0.198, "mean_absolute_difference_as_percent_of_the_mean_size": 22.8, "mean_absolute_difference_in_changes_between_members_as_percent_of_their_mean_size": 18.4}}}, {"quantity": "the threshold at 0 K of dissociative ionisation, in eV", "methods_and_checks": ["A threshold is the least energy that an electron has to bring for the parts at rest, with no barrier or resonance calculated, and a negative one means that the step gives out energy. Single points in PySCF, in a triple-zeta basis with diffuse functions (quadruple zeta for CCSD(T)), on ωB97X-D3(BJ) structures, with a shared spin–orbit shift and, unless the value is vertical, zero-point energy. A member may never have been made. Each ion has the lowest form that any start reached. Other isomers weren't searched for, and may lie lower. The check that follows covers only the members that are marked as within it. On 16 measured thresholds of dissociative ionisation (of halomethanes, three hydrides and three carbonyls), ωB97M-V is off by a mean of 0.25 eV (2.1%), which passes the limit of 3% that was set beforehand, as do its trends."], "members": [{"member": "e⁻ + TiCl4(thf) → TiCl3(thf)⁺ + Cl + 2 e⁻", "ωB97M-V": 10.08, "PBE0-D3(BJ)": 10.03, "r²SCAN-D4": 10.09, "B2GP-PLYP-D3(BJ)": 10.02}, {"member": "e⁻ + ZrCl4(thf) → ZrCl3(thf)⁺ + Cl + 2 e⁻", "ωB97M-V": 10.52, "PBE0-D3(BJ)": 10.42, "r²SCAN-D4": 10.47, "B2GP-PLYP-D3(BJ)": 10.47}, {"member": "e⁻ + HfCl4(thf) → HfCl3(thf)⁺ + Cl + 2 e⁻", "ωB97M-V": 10.53, "PBE0-D3(BJ)": 10.43, "r²SCAN-D4": 10.48, "B2GP-PLYP-D3(BJ)": 10.48}, {"member": "e⁻ + SnCl4(thf) → SnCl3(thf)⁺ + Cl + 2 e⁻", "ωB97M-V": 10.2, "PBE0-D3(BJ)": 10.14, "r²SCAN-D4": 10.21, "B2GP-PLYP-D3(BJ)": 10.1}], "agreement": {"margin": 0.05, "all methods": {"on_each_member's_sign": {"agree": 4, "disagree": 0}, "on_each_pair's_order": {"agree": 5, "disagree": 0, "too_close_to_tell": 1}}, "PBE0-D3(BJ) against ωB97M-V": {"on_each_member's_sign": {"agree": 4, "disagree": 0}, "on_each_pair's_order": {"agree": 5, "disagree": 0, "too_close_to_tell": 1}, "mean_difference": -0.0775, "mean_absolute_difference_as_percent_of_the_mean_size": 0.8, "mean_absolute_difference_in_changes_between_members_as_percent_of_their_mean_size": 11.4}, "r²SCAN-D4 against ωB97M-V": {"on_each_member's_sign": {"agree": 4, "disagree": 0}, "on_each_pair's_order": {"agree": 5, "disagree": 0, "too_close_to_tell": 1}, "mean_difference": -0.02, "mean_absolute_difference_as_percent_of_the_mean_size": 0.3, "mean_absolute_difference_in_changes_between_members_as_percent_of_their_mean_size": 14.4}, "B2GP-PLYP-D3(BJ) against ωB97M-V": {"on_each_member's_sign": {"agree": 4, "disagree": 0}, "on_each_pair's_order": {"agree": 5, "disagree": 0, "too_close_to_tell": 1}, "mean_difference": -0.065, "mean_absolute_difference_as_percent_of_the_mean_size": 0.6, "mean_absolute_difference_in_changes_between_members_as_percent_of_their_mean_size": 9.6}}}, {"quantity": "the threshold at 0 K of dissociative attachment, with the electron on what remains, in eV", "methods_and_checks": ["A threshold is the least energy that an electron has to bring for the parts at rest, with no barrier or resonance calculated, and a negative one means that the step gives out energy. Single points in PySCF, in a triple-zeta basis with diffuse functions (quadruple zeta for CCSD(T)), on ωB97X-D3(BJ) structures, with a shared spin–orbit shift and, unless the value is vertical, zero-point energy. A member may never have been made. Each ion has the lowest form that any start reached. Other isomers weren't searched for, and may lie lower. Thresholds of attachment aren't checked against measurements."], "members": [{"member": "e⁻ + TiCl4(thf) → TiCl3(thf)⁻ + Cl", "note": "ωB97M-V lies 0.37 eV outside the other functionals' range for this value, so the main value is unsure. In smaller compounds of transition metals where it did so, CCSD(T) usually lay towards the others.", "ωB97M-V": 1.4, "PBE0-D3(BJ)": 1.77, "r²SCAN-D4": 2.41, "B2GP-PLYP-D3(BJ)": 1.98}, {"member": "e⁻ + ZrCl4(thf) → ZrCl3(thf)⁻ + Cl", "note": "The methods disagree on the spin of ZrCl3(thf)⁻: the triplet is lower in PBE0-D3(BJ), by up to 0.03 eV. The relaxed ZrCl3(thf)⁻ is taken as the singlet in every method. In ωB97M-V, ZrCl3(thf)⁻ is a mixture of spins (⟨S²⟩ is 0.30, against 0.00 for a pure singlet), and no energy is corrected for that.", "ωB97M-V": 4.02, "PBE0-D3(BJ)": 4.12, "r²SCAN-D4": 4.17, "B2GP-PLYP-D3(BJ)": 4.23}, {"member": "e⁻ + HfCl4(thf) → HfCl3(thf)⁻ + Cl", "ωB97M-V": 4.45, "PBE0-D3(BJ)": 4.52, "r²SCAN-D4": 4.63, "B2GP-PLYP-D3(BJ)": 4.5}, {"member": "e⁻ + SnCl4(thf) → SnCl3(thf)⁻ (as loosely held pieces) + Cl", "note": "SnCl3(thf)⁻ has 1 stretched or broken Sn–O bond (5.92 Å). Without the long bond, its pieces are SnCl3 (Hirshfeld charge -0.84) and C4H8O (Hirshfeld charge -0.17). So this value isn't comparable with an intact ion's.", "ωB97M-V": -0.31, "PBE0-D3(BJ)": -0.36, "r²SCAN-D4": -0.29, "B2GP-PLYP-D3(BJ)": -0.38}], "agreement": {"margin": 0.05, "all methods": {"on_each_member's_sign": {"agree": 4, "disagree": 0}, "on_each_pair's_order": {"agree": 6, "disagree": 0}}, "PBE0-D3(BJ) against ωB97M-V": {"on_each_member's_sign": {"agree": 4, "disagree": 0}, "on_each_pair's_order": {"agree": 6, "disagree": 0}, "mean_difference": 0.123, "mean_absolute_difference_as_percent_of_the_mean_size": 5.8, "mean_absolute_difference_in_changes_between_members_as_percent_of_their_mean_size": 7.6}, "r²SCAN-D4 against ωB97M-V": {"on_each_member's_sign": {"agree": 4, "disagree": 0}, "on_each_pair's_order": {"agree": 6, "disagree": 0}, "mean_difference": 0.34, "mean_absolute_difference_as_percent_of_the_mean_size": 13.4, "mean_absolute_difference_in_changes_between_members_as_percent_of_their_mean_size": 17.8}, "B2GP-PLYP-D3(BJ) against ωB97M-V": {"on_each_member's_sign": {"agree": 4, "disagree": 0}, "on_each_pair's_order": {"agree": 6, "disagree": 0}, "mean_difference": 0.193, "mean_absolute_difference_as_percent_of_the_mean_size": 8.9, "mean_absolute_difference_in_changes_between_members_as_percent_of_their_mean_size": 12.5}}}]}